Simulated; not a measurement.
{"material": "amorphous Al₅₄Si₄₆ oxide", "family": "silicate glasses and oxynitrides", "design": {"base": "Si", "second": "Al", "second_percent": 54, "third": null, "third_percent": 0, "fourth": null, "fourth_percent": 0, "nitrogen": 0}, "nominal_atomic_percent": {"Al": 19.78, "O": 63.37, "Si": 16.85}, "method": "One cell of this glass, which learned potentials quenched from the melt and DFT then relaxed. One cell's values scatter about the glass's. Springs kept the hot anions from pairing. So fast a quench leaves more disorder than a real glass has, and the composition may really crystallise or unmix. VASP then calculated the cells in r²SCAN+rVV10 at one k-point, without spin. A cell counts as relaxed if no force is over 0.15 eV/Å. A learned potential proposes how the ions follow a strain or a field, and directions in which it slides are pinned. That can leave one cell's modulus a fifth too high. The moduli are Voigt's averages, an upper bound. Neighbours are counted within 1.32 times the cation's usual distance to its three nearest anions, and their means are over the cations. The mean bond length averages each kind of bond's median. The formation energy is from the elements' crystals and molecules, whose runs had their own cutoff and k-meshes, with no correction. The electrons' responses are plain r²SCAN's. The spectrum is of independent electrons on a finer mesh, with the empty bands raised by HSE06's shift. Tauc's line is fitted where α is 30,000 to 200,000 per cm, and no gap is given where it ends well below the cells' lowest transitions. The index is at 633 nm, from ε∞ in a finite field, with that spectrum's dispersion.", "check_against_measurements": {"summary": "Against measurements on dense films and bulk glasses of oxides and oxynitrides, this method's mean error, and its root-mean-square error in a change, were: density 1% low and 5% (45 cases); Young's modulus 18% low and 21% (29 cases); index 1% high and 3% (34 cases); dielectric constant κ 3% low and 37% (76 cases); Tauc gap 13% low and 23% (31 cases, and 1 with no value). Over amorphous materials of all sorts, they were 1% high and 2% for 50 bond lengths, and 1% high and 13% for 53 coordination numbers. No formation energy or thermal conductivity was compared.", "properties": {"density": {"bar": "met", "least_change_taken_as_resolved": "12%"}, "Young's modulus": {"bar": "missed, with an error in a change of 21% (23% among films), against a bar of 11% and 64% for predicting no change", "least_change_taken_as_resolved": "26%"}, "refractive index": {"bar": "missed, with an error in a change of 4.1% among films, against a bar of 3.5% and 19% for predicting no change", "least_change_taken_as_resolved": "7%"}, "dielectric constant κ": {"bar": "missed, with an error in a change of 37% (45% among films), against a bar of 15% and 90% for predicting no change", "least_change_taken_as_resolved": "57%"}, "Tauc gap": {"bar": "missed, with an error in a change of 23%, against a bar of 9% and 39% for predicting no change", "least_change_taken_as_resolved": "26%"}, "mean bond length": {"bar": "missed, with an error in a change of 2.7% among films, against a bar of 2% and 22% for predicting no change", "least_change_taken_as_resolved": "4%"}, "mean coordination number": {"bar": "missed, with an error in a change of 13% (15% among films), against a bar of 10% and 69% for predicting no change", "least_change_taken_as_resolved": "17%"}}}, "atoms_in_the_cell": {"Al": 20, "O": 64, "Si": 17}, "density_g_per_cm3": 2.59, "youngs_modulus_gpa": 81.921, "mean_coordination": 4.162, "mean_bond_length_angstrom": 1.713, "formation_energy_ev_per_atom": -3.038, "bulk_modulus_gpa": 47.506, "shear_modulus_gpa": 33.779, "failures": [], "structure_from_the_learned_potential": {"cubic_cell_side_angstrom": 11.039, "positions_angstrom": {"Al": [[6.795, 5.099, 9.751], [8.417, 6.471, 8.132], [5.694, 10.317, 6.281], [0.148, 6.098, 2.622], [10.195, 3.235, 3.269], [7.239, 8.187, 10.358], [8.058, 5.504, 1.802], [3.969, 7.808, 4.615], [1.129, 8.885, 2.297], [2.509, 5.455, 4.892], [5.042, 1.528, 1.436], [9.108, 9.082, 3.757], [4.904, 2.528, 9.489], [1.66, 1.845, 9.771], [9.683, 1.032, 10.162], [5.519, 5.576, 4.076], [2.832, 3.031, 0.905], [5.328, 8.742, 8.338], [2.738, 0.721, 3.1], [0.246, 0.102, 7.642]], "O": [[6.899, 0.373, 5.884], [9.974, 7.125, 8.035], [6.7, 10.628, 3.45], [9.968, 3.409, 7.533], [6.246, 4.073, 4.36], [5.918, 1.192, 9.058], [10.367, 0.269, 0.52], [8.425, 4.888, 8.922], [10.352, 1.006, 6.511], [10.544, 9.684, 8.178], [6.357, 8.121, 0.768], [6.224, 2.501, 2.236], [4.347, 2.537, 0.1], [6.309, 9.543, 9.573], [7.961, 8.182, 4.706], [11.022, 4.842, 9.434], [7.289, 5.282, 0.329], [7.693, 6.381, 6.586], [1.534, 1.696, 0.525], [4.119, 6.805, 1.066], [0.053, 4.449, 2.471], [0.929, 6.25, 4.409], [2.034, 6.129, 10.595], [1.949, 10.808, 7.364], [8.189, 0.202, 9.965], [8.724, 9.02, 2.092], [4.539, 10.337, 7.63], [10.857, 1.766, 2.624], [4.11, 7.558, 8.328], [5.909, 0.302, 0.493], [3.43, 2.057, 2.258], [6.386, 6.198, 2.606], [8.913, 8.055, 10.645], [2.185, 1.278, 4.602], [5.553, 4.088, 9.17], [9.45, 2.773, 10.126], [0.076, 8.674, 0.942], [1.434, 10.727, 2.253], [8.412, 4.04, 2.804], [0.284, 8.328, 6.106], [3.813, 6.087, 3.871], [2.283, 8.538, 4.053], [1.298, 2.62, 6.75], [0.222, 1.093, 9.147], [2.932, 3.846, 5.201], [10.892, 8.416, 3.604], [9.572, 6.601, 1.833], [4.978, 8.372, 2.948], [6.412, 8.757, 6.878], [2.337, 5.436, 8.142], [2.127, 3.544, 10.04], [1.505, 7.877, 8.259], [6.924, 6.932, 9.133], [3.231, 1.353, 9.052], [4.718, 9.604, 4.956], [9.116, 10.656, 4.421], [1.611, 7.005, 1.983], [10.417, 3.271, 4.974], [7.962, 1.948, 4.107], [2.738, 4.617, 1.57], [5.607, 7.002, 5.185], [3.766, 1.612, 6.569], [2.882, 6.916, 6.063], [4.221, 10.873, 2.672]], "Si": [[0.411, 0.863, 1.48], [2.659, 6.105, 1.05], [9.591, 8.204, 1.037], [9.74, 3.898, 9.041], [3.334, 0.472, 7.66], [0.934, 7.882, 4.757], [5.48, 7.309, 1.752], [7.743, 0.399, 4.512], [1.581, 4.996, 9.53], [2.544, 2.368, 5.72], [6.601, 0.161, 10.087], [5.268, 9.944, 3.412], [7.107, 3.122, 3.38], [7.019, 7.575, 5.824], [0.004, 8.252, 7.741], [10.705, 2.559, 6.366], [2.737, 6.974, 7.755]]}}, "structure_relaxed_by_dft": {"cubic_cell_side_angstrom": 10.937, "positions_angstrom": {"Al": [[6.644, 5.05, 9.664], [8.361, 6.434, 8.051], [5.645, 10.186, 6.323], [0.156, 6.067, 2.592], [10.111, 3.246, 3.227], [7.243, 8.207, 10.305], [7.969, 5.468, 1.789], [3.934, 7.75, 4.568], [1.174, 8.804, 2.251], [2.465, 5.403, 4.831], [4.966, 1.467, 1.459], [9.038, 8.985, 3.655], [4.782, 2.483, 9.381], [1.619, 1.83, 9.668], [9.552, 1.009, 10.08], [5.428, 5.468, 4.04], [2.801, 3.01, 0.904], [5.516, 8.287, 8.307], [2.706, 0.715, 3.121], [0.172, 0.15, 7.541]], "O": [[6.85, 0.346, 5.899], [9.93, 7.038, 7.957], [6.717, 10.495, 3.457], [9.853, 3.485, 7.486], [6.204, 3.999, 4.361], [5.861, 1.198, 8.947], [10.252, 0.251, 0.529], [8.274, 4.89, 8.882], [10.177, 1.089, 6.436], [10.371, 9.631, 8.094], [6.413, 8.078, 0.828], [6.184, 2.403, 2.251], [4.307, 2.49, 0.115], [6.236, 9.431, 9.463], [7.909, 7.986, 4.526], [10.852, 4.812, 9.479], [7.159, 5.301, 0.32], [7.663, 6.273, 6.506], [1.484, 1.715, 0.519], [4.13, 6.798, 0.974], [0.082, 4.419, 2.374], [0.898, 6.188, 4.365], [2.029, 6.113, 10.46], [1.865, 10.74, 7.271], [8.09, 0.131, 9.884], [8.738, 9.036, 1.97], [4.449, 10.173, 7.585], [10.742, 1.739, 2.649], [4.11, 7.339, 8.235], [5.795, 0.24, 0.481], [3.362, 2.06, 2.278], [6.325, 6.116, 2.601], [8.909, 7.942, 10.459], [2.121, 1.243, 4.619], [5.393, 4.072, 9.063], [9.246, 2.738, 10.056], [0.175, 8.58, 0.85], [1.439, 10.632, 2.23], [8.346, 3.994, 2.764], [0.252, 8.298, 6.03], [3.753, 6.038, 3.801], [2.27, 8.5, 3.989], [1.275, 2.638, 6.744], [0.161, 1.119, 9.057], [2.924, 3.812, 5.165], [10.8, 8.31, 3.513], [9.482, 6.563, 1.791], [4.937, 8.307, 2.924], [6.433, 8.617, 6.786], [2.166, 5.4, 7.999], [2.114, 3.522, 9.913], [1.525, 7.903, 8.177], [6.788, 6.978, 9.008], [3.185, 1.31, 8.989], [4.697, 9.501, 4.947], [9.089, 10.484, 4.468], [1.64, 6.953, 1.965], [10.356, 3.373, 4.929], [7.96, 1.914, 4.119], [2.777, 4.602, 1.532], [5.547, 6.892, 5.14], [3.745, 1.601, 6.547], [2.818, 6.894, 5.973], [4.233, 10.828, 2.691]], "Si": [[0.395, 0.86, 1.483], [2.674, 6.082, 1.007], [9.584, 8.14, 0.957], [9.584, 3.888, 9.01], [3.295, 0.408, 7.596], [0.929, 7.827, 4.705], [5.467, 7.254, 1.738], [7.734, 0.37, 4.555], [1.518, 4.963, 9.439], [2.519, 2.348, 5.713], [6.492, 0.135, 9.973], [5.264, 9.861, 3.418], [7.069, 3.052, 3.379], [6.993, 7.448, 5.701], [0.006, 8.222, 7.666], [10.589, 2.632, 6.319], [2.688, 6.914, 7.661]]}}, "run_times": ["melt and quench on the learned potential PET-MAD-S 1.6 (with VASP's single points, to correct its pressure), 6 runs (101 atoms): 6,151 to 7,546 s each on 4 vCPUs (AMD EPYC).", "r²SCAN+rVV10 relaxation in VASP, 6 runs (101 atoms): 190 to 392 s each on 16 vCPUs (AMD EPYC, Intel Xeon).", "r²SCAN response to a field in VASP, 4 runs (101 atoms): 513 to 1,297 s each on 16 vCPUs (AMD EPYC, Intel Xeon).", "r²SCAN+rVV10 force constants in VASP, 4 runs (101 atoms): 355 to 658 s each on 16 vCPUs (AMD EPYC).", "r²SCAN+rVV10 elastic constants in VASP, 5 runs (101 atoms): 469 to 1,072 s each on 16 vCPUs (AMD EPYC, Intel Xeon).", "HSE06 levels in VASP, 4 runs (101 atoms): 97 to 176 s each on 16 vCPUs (AMD EPYC, Intel Xeon).", "r²SCAN optical spectrum in VASP, 4 runs (101 atoms): 340 to 566 s each on 16 vCPUs (AMD EPYC).", "r²SCAN+rVV10 elastic constants in VASP, with no result: 901 s on 16 vCPUs (AMD EPYC)."]}